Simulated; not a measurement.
{"material": "amorphous SiO₂/largely crystalline HfO₂ with an oxide layer of 75% Sm and 25% Rb", "family": "dipole layers between amorphous silica and largely crystalline hafnia", "design": {"dopant": "Rb", "codopant": "Sm", "share": 75}, "added_cations_1e14_per_cm2": {"Rb": 1.81, "Sm": 5.44}, "method": "Learned potentials made this structure. NEP89 quenched the two films, and PET-MAD relaxed them, and then, with every mass set to 25 u, melted the middle of the stack at 5000 K, held it at 3200 K for 4.5 ps, cooled it to 1400 K in 9 ps and then to 100 K, and relaxed it. r²SCAN in our DFT code at 500 eV (PAW, Γ point, dipole correction) then relaxed it for up to 12 steps, towards 0.12 eV/Å. Atoms tagged 0 stayed where the potentials put them, and those tagged 2 moved as one body. The undoped stacks' and crystalline oxides' values were calculated beforehand in our DFT code, with the same PAW files. A threshold shift is the vacuum step of a blank, which is the same stack with a layer of HfO₂, less this stack's. The learned potential is poor for open 4f shells, so it melted Y in place of Sm, and only the DFT relaxation tells the two apart. There Sm is trivalent, with its 4f electrons held in the core, so their levels are left out of the gap.", "check_against_measurements": "This method missed its check: for six elements, differences between mean shifts were 0.32 V off, where 0.25 was allowed and predicting no change gives 0.44. That supports a large change's direction, and not its size. The other quantities are unchecked. No measured shift was compared for Rb. No measured shift was compared for Sm.", "limits": "There is no silicon channel, gate metal or fixed charge, and the layer was put at the interface by hand. The potentials have no explicit long-range electrostatics. PET-MAD's energies favour large dipoles more than r²SCAN's do, so it probably exaggerates differences between layers. The slab's free faces can set its gap. The melt's height is fixed by an assumed volume for each oxide, which the added thickness mostly repeats.", "note": "This is one small glass. Its step scatters from glass to glass by 0.6 to 1.2 V, depending on the layer, so only the mean of many is a prediction. A state's shares are as our DFT code divides it among the atoms, and another division would give other shares.", "caution": "Some of these results are doubtful; see the notes after them.", "zero_of_the_shifts": "The blank only adds HfO₂ to HfO₂, which should shift nothing, yet its vacuum step lies 0.26 ± 0.05 V from that of the stack with no layer, for an unknown cause. So the zero of these shifts is unsure by about that much, and those from the blank were mostly more negative than the measured ones.", "threshold_shift_of_all_cells_V": {"mean": -0.799, "standard_error": 0.088, "cells": 126, "mean_from_the_stack_with_no_layer": -0.53}, "r2SCAN": {"vacuum_step_hafnia_less_silica_eV": -1.763, "slab_gap_eV": 4.045, "highest_filled_state_shares": {"Si": 0.04, "O": 0.95, "Hf": 0.0, "Rb": 0.0, "Sm": 0.01}, "lowest_empty_state_shares": {"Si": 0.01, "O": 0.53, "Hf": 0.38, "Rb": 0.03, "Sm": 0.06}, "threshold_shift_V": 0.29, "largest_force_left_eV_per_angstrom": 0.118, "dopants": {"Rb": {"effective_coordination_number": 4.12, "oxygen_bond_angstrom": 2.947, "share_of_its_oxygens_on_Si": 0.67, "share_of_its_oxygens_on_Hf": 0.33}, "Sm": {"effective_coordination_number": 5.08, "oxygen_bond_angstrom": 2.31, "share_of_its_oxygens_on_Si": 0.62, "share_of_its_oxygens_on_Hf": 0.5}}, "Si_O_Si_bridges": 39, "oxygens_on_one_Si": 18, "O_O_bonds": 0}, "structure_from_the_learned_potentials": {"cell_angstrom": [10.5, 10.5, 29.0], "elements": "Si Si O O O O O Si O O Si O O O Si O O O Si O O Si Si O O O O Si O O O O Si O Si O Si O Si O O O O O Si O Si Si Si O O Si Si O O O O O O Si O O O O O Si O Si Si O Si O O O O Hf O Hf Hf Hf O O O O O O Hf Hf Hf O O O Hf Hf Hf O O O O O Hf O O O O Hf Hf O O Hf O Hf O O O Hf Hf O O O Hf Hf O O Hf O Hf Hf O Hf O Hf O O O O O O O O O O O O O O O Rb O O Sm O Sm O Rb O O Sm Sm O Sm Sm", "tags": "000111010100000011001001000110110001111011011111100000000101101100010110222122122112112112122112112122221111222212121212121111222122111111112222111111111111111111", "positions_angstrom": [[7.484, 8.54, 6.067], [7.099, 0.85, 6.055], [1.597, 6.34, 5.724], [5.53, 0.666, 11.963], [5.681, 8.539, 12.899], [9.463, 7.499, 10.464], [4.735, 9.194, 8.733], [1.682, 9.351, 11.436], [6.748, 2.186, 5.189], [8.068, 9.352, 11.507], [2.865, 2.581, 6.192], [6.34, 3.605, 7.3], [8.898, 7.745, 6.114], [1.711, 3.65, 5.755], [1.023, 4.974, 6.366], [5.766, 0.5, 6.955], [5.607, 4.51, 12.078], [7.995, 8.605, 14.108], [5.43, 6.338, 5.83], [4.28, 2.982, 5.552], [6.246, 2.599, 10.411], [6.027, 9.98, 8.206], [9.657, 0.68, 7.886], [9.547, 3.041, 11.253], [5.428, 6.012, 7.446], [2.886, 7.628, 7.681], [1.308, 4.886, 7.968], [5.515, 4.015, 10.59], [1.582, 6.252, 10.217], [9.919, 5.189, 6.174], [6.462, 0.294, 9.505], [2.786, 5.93, 12.683], [6.574, 5.019, 8.082], [10.076, 2.051, 8.68], [5.82, 3.424, 5.759], [1.599, 2.888, 10.037], [5.486, 1.167, 10.474], [2.49, 10.263, 12.456], [3.074, 2.96, 15.045], [6.456, 7.503, 5.401], [3.937, 1.398, 9.946], [10.038, 4.698, 9.57], [7.07, 8.876, 7.615], [1.591, 3.046, 14.408], [7.335, 8.373, 12.649], [6.528, 4.995, 9.693], [1.5, 6.437, 11.834], [8.183, 9.621, 18.887], [9.356, 9.123, 10.449], [3.097, 2.569, 7.791], [2.08, 8.963, 5.595], [1.762, 10.338, 6.426], [2.645, 7.499, 6.077], [8.332, 1.097, 7.075], [2.472, 10.2, 7.869], [7.482, 9.965, 5.255], [10.321, 6.966, 8.125], [2.529, 8.893, 10.096], [4.007, 6.961, 5.387], [0.587, 5.845, 9.029], [1.377, 7.979, 12.256], [2.395, 1.121, 5.671], [9.298, 9.976, 8.997], [4.036, 3.975, 9.888], [0.201, 0.15, 6.755], [9.241, 6.435, 7.004], [7.943, 5.784, 7.695], [10.442, 3.042, 9.945], [3.154, 8.936, 8.603], [0.181, 9.887, 11.086], [3.099, 2.705, 9.408], [5.884, 4.93, 5.103], [5.704, 4.224, 21.881], [5.707, 7.724, 21.874], [8.232, 0.731, 22.075], [0.55, 7.688, 19.785], [8.229, 7.729, 22.072], [4.448, 0.724, 23.458], [3.063, 5.925, 18.577], [9.698, 4.226, 23.47], [2.978, 7.721, 22.065], [6.827, 4.147, 18.197], [4.216, 4.225, 18.075], [0.457, 0.737, 21.877], [1.523, 2.488, 20.184], [1.44, 0.768, 18.24], [4.449, 4.222, 23.464], [5.028, 1.305, 16.345], [2.849, 9.68, 18.145], [5.738, 2.476, 23.838], [1.679, 4.314, 18.306], [0.453, 4.224, 21.887], [9.698, 7.727, 23.459], [5.574, 4.306, 19.804], [5.519, 4.986, 16.446], [3.298, 2.47, 23.893], [9.492, 3.741, 17.84], [9.545, 2.494, 19.976], [0.489, 9.479, 23.821], [10.47, 5.859, 15.874], [1.866, 9.475, 22.354], [0.456, 7.723, 21.876], [2.982, 0.727, 22.068], [3.299, 9.472, 23.879], [3.032, 2.327, 16.545], [7.978, 2.502, 18.579], [2.852, 2.587, 18.566], [4.737, 6.73, 17.65], [8.548, 5.982, 23.892], [9.701, 0.728, 23.462], [5.708, 0.734, 21.879], [1.862, 2.474, 22.367], [9.842, 6.157, 19.014], [5.737, 9.475, 23.826], [9.566, 9.087, 19.6], [7.114, 5.977, 22.363], [0.168, 0.712, 19.763], [8.229, 4.228, 22.084], [4.44, 9.396, 19.458], [3.299, 5.977, 23.89], [5.403, 0.776, 19.724], [7.116, 9.479, 22.362], [1.562, 5.933, 20.262], [6.465, 1.185, 17.998], [9.125, 5.58, 17.195], [1.526, 9.531, 20.207], [4.446, 7.722, 23.453], [1.861, 5.972, 22.366], [8.55, 9.478, 23.89], [0.217, 4.201, 19.688], [0.488, 5.979, 23.838], [7.114, 2.478, 22.369], [7.05, 9.735, 20.103], [6.86, 2.47, 20.254], [6.895, 5.872, 20.273], [8.91, 0.552, 18.453], [4.254, 5.918, 20.102], [3.264, 9.779, 16.294], [5.88, 3.074, 15.938], [7.374, 6.054, 16.462], [8.55, 2.477, 23.897], [5.737, 5.976, 23.83], [0.49, 2.474, 23.84], [2.978, 4.223, 22.081], [7.314, 6.781, 12.244], [5.398, 6.445, 14.978], [0.234, 5.632, 12.493], [0.956, 0.262, 14.868], [4.037, 0.923, 18.203], [4.048, 1.812, 14.413], [6.612, 8.192, 15.699], [4.315, 2.548, 20.023], [1.384, 5.152, 14.42], [7.486, 8.625, 17.838], [7.922, 1.603, 12.89], [3.549, 4.532, 15.211], [1.967, 7.719, 18.299], [5.788, 7.615, 19.518], [4.4, 10.322, 13.478], [5.822, 10.312, 15.337], [5.003, 6.348, 12.94], [8.831, 5.553, 11.31]]}, "structure_after_r2SCAN": {"cell_angstrom": [10.5, 10.5, 29.0], "elements": "Si Si O O O O O Si O O Si O O O Si O O O Si O O Si Si O O O O Si O O O O Si O Si O Si O Si O O O O O Si O Si Si Si O O Si Si O O O O O O Si O O O O O Si O Si Si O Si O O O O Hf O Hf Hf Hf O O O O O O Hf Hf Hf O O O Hf Hf Hf O O O O O Hf O O O O Hf Hf O O Hf O Hf O O O Hf Hf O O O Hf Hf O O Hf O Hf Hf O Hf O Hf O O O O O O O O O O O O O O O Rb O O Sm O Sm O Rb O O Sm Sm O Sm Sm", "tags": "000111010100000011001001000110110001111011011111100000000101101100010110222122122112112112122112112122221111222212121212121111222122111111112222111111111111111111", "positions_angstrom": [[7.484, 8.54, 6.067], [7.099, 0.85, 6.055], [1.597, 6.34, 5.724], [5.52, 0.586, 11.942], [5.882, 8.665, 13.117], [9.515, 7.504, 10.469], [4.735, 9.194, 8.733], [1.703, 9.354, 11.45], [6.748, 2.186, 5.189], [8.089, 9.407, 11.409], [2.865, 2.581, 6.192], [6.34, 3.605, 7.3], [8.898, 7.745, 6.114], [1.711, 3.65, 5.755], [1.023, 4.974, 6.366], [5.766, 0.5, 6.955], [5.725, 4.522, 12.077], [8.344, 8.664, 13.951], [5.43, 6.338, 5.83], [4.28, 2.982, 5.552], [6.25, 2.571, 10.448], [6.027, 9.98, 8.206], [9.657, 0.68, 7.886], [9.601, 3.013, 11.265], [5.428, 6.012, 7.446], [2.886, 7.628, 7.681], [1.308, 4.886, 7.968], [5.545, 3.999, 10.599], [1.572, 6.23, 10.225], [9.919, 5.189, 6.174], [6.466, 0.304, 9.491], [2.811, 5.943, 12.657], [6.574, 5.019, 8.082], [10.076, 2.051, 8.68], [5.82, 3.424, 5.759], [1.621, 2.886, 10.035], [5.479, 1.141, 10.478], [2.501, 10.255, 12.496], [3.51, 3.111, 14.995], [6.456, 7.503, 5.401], [3.942, 1.389, 9.937], [10.042, 4.668, 9.548], [7.07, 8.876, 7.615], [1.981, 3.038, 14.486], [7.464, 8.448, 12.606], [6.541, 4.97, 9.687], [1.501, 6.435, 11.836], [8.806, 9.718, 18.837], [9.404, 9.124, 10.412], [3.097, 2.569, 7.791], [2.08, 8.963, 5.595], [1.762, 10.338, 6.426], [2.645, 7.499, 6.077], [8.332, 1.097, 7.075], [2.472, 10.2, 7.869], [7.482, 9.965, 5.255], [10.321, 6.966, 8.125], [2.55, 8.89, 10.109], [4.007, 6.961, 5.387], [0.578, 5.838, 9.028], [1.38, 7.976, 12.256], [2.395, 1.121, 5.671], [9.328, 9.965, 8.971], [4.06, 3.963, 9.918], [0.201, 0.15, 6.755], [9.241, 6.435, 7.004], [7.943, 5.784, 7.695], [10.47, 3.029, 9.936], [3.154, 8.936, 8.603], [0.218, 9.898, 11.064], [3.118, 2.701, 9.405], [5.884, 4.93, 5.103], [6.302, 4.284, 21.846], [6.304, 7.784, 21.839], [8.83, 0.791, 22.04], [1.123, 7.746, 19.761], [8.827, 7.789, 22.037], [5.046, 0.784, 23.423], [3.62, 5.988, 18.584], [10.295, 4.287, 23.435], [3.576, 7.781, 22.03], [7.575, 4.233, 18.202], [4.853, 4.317, 18.045], [1.055, 0.797, 21.842], [2.134, 2.522, 20.144], [2.054, 0.836, 18.184], [5.047, 4.282, 23.428], [5.672, 1.648, 16.276], [3.41, 9.741, 18.009], [6.336, 2.536, 23.803], [2.294, 4.364, 18.286], [1.051, 4.284, 21.852], [10.296, 7.787, 23.424], [6.21, 4.358, 19.764], [5.96, 5.197, 16.371], [3.896, 2.53, 23.858], [10.13, 3.793, 17.922], [10.163, 2.519, 20.034], [1.087, 9.539, 23.786], [10.546, 5.857, 16.007], [2.464, 9.535, 22.319], [1.053, 7.783, 21.841], [3.58, 0.787, 22.032], [3.897, 9.532, 23.844], [3.638, 2.512, 16.506], [8.644, 2.538, 18.617], [3.446, 2.628, 18.52], [5.125, 6.909, 17.574], [9.146, 6.042, 23.856], [10.299, 0.788, 23.426], [6.306, 0.794, 21.844], [2.46, 2.534, 22.332], [10.377, 6.198, 19.105], [6.335, 9.535, 23.79], [10.156, 9.154, 19.568], [7.712, 6.037, 22.328], [0.804, 0.766, 19.744], [8.827, 4.288, 22.049], [5.011, 9.511, 19.379], [3.897, 6.037, 23.854], [5.992, 0.842, 19.634], [7.714, 9.539, 22.327], [2.165, 6.0, 20.231], [7.072, 1.355, 17.934], [9.337, 5.6, 17.456], [2.117, 9.6, 20.174], [5.044, 7.782, 23.418], [2.459, 6.032, 22.331], [9.148, 9.538, 23.855], [0.819, 4.252, 19.663], [1.086, 6.039, 23.802], [7.712, 2.538, 22.334], [7.664, 9.866, 20.033], [7.454, 2.531, 20.231], [7.527, 5.907, 20.227], [9.556, 0.624, 18.388], [4.884, 5.959, 20.056], [3.583, 9.721, 16.121], [6.542, 3.37, 15.811], [7.662, 6.3, 16.668], [9.148, 2.537, 23.862], [6.335, 6.036, 23.795], [1.088, 2.534, 23.805], [3.576, 4.283, 22.046], [7.3, 6.883, 12.166], [5.839, 6.54, 14.928], [0.266, 5.618, 12.536], [1.02, 0.36, 14.933], [4.65, 0.978, 18.042], [4.561, 2.053, 14.348], [6.984, 8.387, 15.637], [4.914, 2.585, 19.947], [1.493, 5.174, 14.489], [8.106, 8.765, 17.765], [7.974, 1.51, 12.812], [3.899, 4.706, 15.111], [2.51, 7.789, 18.281], [6.399, 7.698, 19.405], [4.433, 10.373, 13.653], [6.274, 10.589, 15.321], [5.061, 6.4, 12.942], [8.797, 5.481, 11.339]]}, "notes_on_the_results": {"known_limit": "Where our DFT code holds a lanthanide's 4f shell in the core, it uses pslibrary's PAW files with an added f projector. That projector was set by agreement with VASP, so a repeat in VASP isn't wholly independent. "}, "run_times": ["melt and quench of 2 cells with the learned potential PET-MAD, 64 runs (162 atoms): 2,104 to 6,999 s each on 4 vCPUs (AMD EPYC, Intel Xeon).", "r²SCAN relaxation in our DFT code, 127 runs (162 atoms): 196 to 1,359 s each on 16 vCPUs (AMD EPYC, Intel Xeon).", "HSE06 single point in our DFT code, 4 runs (162 atoms): 490 to 1,117 s each on 16 vCPUs (AMD EPYC, Intel Xeon)."]}